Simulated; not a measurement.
{"formula": "Cd2ZnTe2Se", "space_group": "Cmc2_1", "property": "point defect", "of": {"defect": "Te vacancy"}, "method": {"name": "r²SCAN+rVV10 supercell at one k-point, searched from several starting structures in PBEsol, corrected for its size, and set against HSE06's band edges", "program": "VASP 6.6.1, with our DFT code for the band edges and the permittivity, and pydefect 0.10.1 for the correction", "known_error": "Seven anion vacancies' levels were 0.6 eV from measured ones on average; formation energies were 0.5 eV off for Schottky and Frenkel pairs, nearly all in halides, and a like calculation of neutral oxygen vacancies was 0.8 eV off."}, "notes": ["Charges from +2 to −4 were calculated, in a supercell of 48 atoms whose images lie 10.4 Å apart. There, at one mean-value k-point, away from Γ, VASP relaxed 22 defect structures with PBEsol, and then, with r²SCAN+rVV10, the best at each charge that the defect held. A relaxation stops, often at its first step in the second functional, once it is predicted to gain under 4 meV more in the first or 8 meV in the second, and that gain is counted. One that runs out of steps may have up to 50 meV left. The size correction (after Kumagai and Oba) uses a static permittivity of 10.0 to 10.5 by axis.", "Only the nearest neighbours are listed, so longer bonds may be left out.", "The remaining notes are on the crystal's structure and ground state.", "The gap in r²SCAN+rVV10 is typically 20 to 30% too narrow, by our tests.", "With spin–orbit coupling a gap in r²SCAN+rVV10 is usually too narrow, so it needn't be nearer the real one than the gap without."], "caution": "Some of these results are doubtful; see the notes after them.", "values": {"host_band_gap_eV": 1.75, "stable_charges": [2, 0], "transition_levels": [{"charges": "+2/0", "above_valence_band_eV": 0.68, "below_conduction_band_eV": 1.07}], "formation_energy_with_fermi_level_at_valence_band_top_eV": {"+2": 0.19, "0": 1.55, "-1": 3.54, "-2": 5.11}, "formation_energy_with_fermi_level_in_mid_gap_eV": 1.55, "growth_for_these_energies": {"favours_the_defect": "most", "chemical_potentials_from_elements_at_0_K_eV": {"Te": -1.03}, "in_equilibrium_with": ["the phases into which the crystal would decompose, in its place", "elemental Cd", "solid CdTe from the Materials Project"]}, "opposite_growth": {"chemical_potentials_from_elements_at_0_K_eV": {"Te": 0.0}, "in_equilibrium_with": ["the phases into which the crystal would decompose, in its place", "elemental Te"], "adds_to_formation_energy_eV": 1.03}}, "structure": {"cell": {"a": 13.283, "b": 7.594, "c": 7.158}, "sites": [["Cd", "8b", 0.1564, 0.1779, 0], ["Zn", "4a", 0, 0.3558, 0.4768], ["Te", "8b", 0.1562, 0.1794, 0.6063], ["Se", "4a", 0, 0.3562, 0.1321]], "relaxed_in": "r²SCAN+rVV10", "starting_structure": "a calculated one from the Alexandria database"}, "ground_state": {"method": "r²SCAN+rVV10", "program": "our DFT code", "energy_above_hull_meV_per_atom": 30, "magnetic_order": "none"}, "notes_on_the_results": {"notes": ["Aligned by the mean electrostatic potential, HSE06's valence-band top lies 0.24 eV below r²SCAN+rVV10's, and its conduction-band bottom 0.20 eV above r²SCAN+rVV10's, whose gap is 1.31 eV with the supercell's settings. These values leave out spin–orbit coupling, which narrows the ground state's gap by 0.20 eV. Unless it is said below, a deep level stays put while those edges move, so its depth changes by that edge's shift.", "The level (+2/0) takes more than one electron at once (negative U), and there the charge +1 lies 0.50 eV higher with its electron self-trapped (and its self-interaction taken out). No negative state was found to be stable in the gap (though the crossing (0/−2) lies only 0.03 eV inside the conduction band).", "At a charge of +2, its nearest Zn (at first 2.64 Å away) moves about 0.55 Å outwards, and its 3 nearest Cd (at first 2.82 Å away) move about 0.65 Å outwards. At a charge of 0, one Cd atom nearby moves 1.3 Å towards the site, and then has 2 Cd at 2.90 to 2.97 Å, 2 Te at 2.91 Å and 1 Se at 3.47 Å.", "At a charge of −2 it or the atoms near it can rearrange, but the best such structure that was found misses being stable by 0.06 eV where it comes nearest: one Cd atom nearby moves 1.6 Å towards the site, and then has 1 Zn at 2.57 Å and 2 Te at 3.00 to 3.03 Å, while 2 other Cd atoms move 0.9 Å towards the site.", "These energies put the crystal 30 meV per atom above its competing phases of other formulas, which is within the functional's error, so it is taken as level with them, which narrows the chemical potentials' range or fixes them.", "These further numbers aren't settled. The distortion that traps the electron costs 0.95 eV, so that its light would peak at 0.23 eV.", "With the Fermi level at the valence-band top, the formation energy is 1.37 eV at a charge of +1 and 10.59 eV at −4. By these runs those charges are never stable, and in a larger cell the defect may not keep −4."]}, "run_times": {"this_property": ["Our DFT code, r²SCAN single point, 2 runs (12 atoms): 11 s (36 k-points) and 20 s (120 k-points) on 4 vCPUs (AMD EPYC 9R45).", "Our DFT code, r²SCAN single point with band energies, 3 runs (12 atoms): from 31 s (64 k-points, bands at 4 k-points) to 43 s (36 k-points, bands at 51 k-points) on 4 vCPUs (Intel Xeon), summing to 1.9 min.", "Our DFT code, HSE06 single point (12 atoms, 48 k-points): 3.2 min on 16 vCPUs (AMD EPYC).", "Our DFT code, r²SCAN DFPT Γ-point phonons, permittivity and Born charges with their ground state (12 atoms, 72 k-points, 6×6×6 k-mesh for the density and further k-points of its own for the field's response): 3.8 min on 16 vCPUs (Intel Xeon).", "pydefect, finite-size charge corrections, 30 runs: 2 to 4 s each on 4 vCPUs, summing to 81 s.", "Its runs, timed or not, include those on the perfect crystal, and any on an element, but not those behind its hull of competing phases."]}}